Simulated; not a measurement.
{"formula": "Ti(HAsO4)2·H2O", "space_group": "P2_1/c", "property": "orbital make-up of the electronic states", "method": {"name": "r²SCAN+rVV10, with Löwdin's projections of the states", "program": "our DFT code", "known_error": "In our tests on 61 crystals, our DFT code and VASP agreed within 0.05 eV on a centre and 1 point on a share nine times in ten, but another choice of orbitals often changes a share by 10 to 60% of itself, and typically moves a centre by 0.1 eV, or by 0.3 for an early metal's d and 0.7 for a metal's p."}, "notes": ["Our DFT code projects the states on free atoms' orbitals, made orthogonal by Löwdin's method, and our own script averages over energy, so counts and shares are approximate.", "A shell's centre is the mean energy of the middle 80% of its filled states, over all its element's atoms, and its marks are the means around their 10% and 90% points. Its count includes its share of the bonds, so a formally empty shell has one too.", "What a shell has below the lowest energy that is counted, as in the 2s bands of N, O and F, is left out, so its count can be short.", "Energies are from the valence-band top, and states are counted down to −12 eV, or −17 for As 4s. A shell may have gaps between its marks, so its centre is a mean and needn't be a level. Weight in a distant band can pull a mark far out, and the centre too.", "The shares of the highest filled and the lowest empty state are means over any states that are degenerate with them. Those within 0.3 eV can differ, since a flatter band nearby can outweigh that state.", "The rest of the states lies in shells that aren't named, such as most elements' outer s, or in no orbital, as between the atoms. Most metals' empty p shells aren't projected on, so their neighbours' counts and shares take in part of that weight.", "The remaining notes are on the crystal's structure and ground state.", "In a wide-gap oxide of Ti, V, Nb, Ta, Mo or W, the gap in r²SCAN+rVV10 is typically 0 to 15% below the measured edge of absorption, by our tests."], "structure": {"cell": {"a": 8.738, "b": 5.05, "c": 16.184, "beta": 110.43}, "sites": [["Ti", "4e", 0.2422, 0.2428, 0.4893], ["H", "4e", 0.1597, 0.0774, 0.2411], ["H", "4e", 0.2007, 0.6093, 0.2539], ["H", "4e", 0.3072, 0.716, 0.831], ["H", "4e", 0.4265, 0.7365, 0.732], ["As", "4e", 0.001, 0.7419, 0.3902], ["As", "4e", 0.4688, 0.7379, 0.6016], ["O", "4e", 0.0488, 0.0612, 0.4121], ["O", "4e", 0.0979, 0.2455, 0.2223], ["O", "4e", 0.131, 0.1237, 0.065], ["O", "4e", 0.1691, 0.5531, 0.4134], ["O", "4e", 0.2625, 0.7257, 0.767], ["O", "4e", 0.3009, 0.5754, 0.0589], ["O", "4e", 0.3684, 0.1314, 0.416], ["O", "4e", 0.4381, 0.0773, 0.0666], ["O", "4e", 0.476, 0.2443, 0.7865]], "relaxed_in": "r²SCAN+rVV10", "starting_structure": "a calculated one from the Materials Project"}, "values": {"filled_shells": {"Ti 3d": {"electrons_per_atom": 1.9, "centre_eV": -3.1, "lower_mark_eV": -6.1, "upper_mark_eV": -1.1}, "H 1s": {"electrons_per_atom": 0.3, "centre_eV": -6.16, "lower_mark_eV": -8.1, "upper_mark_eV": -3.4}, "As 4s": {"electrons_per_atom": 0.5, "centre_eV": -8.5, "lower_mark_eV": -8.7, "upper_mark_eV": -6.8}, "As 4p": {"electrons_per_atom": 1.2, "centre_eV": -4.57, "lower_mark_eV": -6.0, "upper_mark_eV": -2.2}, "O 2p": {"electrons_per_atom": 4.9, "centre_eV": -2.34, "lower_mark_eV": -6.2, "upper_mark_eV": -0.3}}, "shares_within_0.3_eV_of_the_valence_band_top_percent": {"O 2p": 97, "Ti 3d": 1, "the rest": 1}, "shares_within_0.3_eV_of_the_conduction_band_bottom_percent": {"Ti 3d": 78, "O 2p": 12, "As 4s": 4, "As 4p": 2, "the rest": 4}, "shares_of_the_highest_filled_state_percent": {"O 2p": 98, "Ti 3d": 1, "the rest": 1}, "shares_of_the_lowest_empty_state_percent": {"Ti 3d": 77, "O 2p": 10, "As 4s": 6, "As 4p": 2, "the rest": 5}}, "ground_state": {"method": "r²SCAN+rVV10", "program": "our DFT code", "energy_above_hull_meV_per_atom": 0, "magnetic_order": "none"}, "run_times": {"this_property": ["Our DFT code, r²SCAN+rVV10 single point with density of states (64 atoms, 45 k-points, 308-point k-mesh for the density of states): 2.5 min on 16 vCPUs (AMD EPYC)."]}}